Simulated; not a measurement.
{"property": "adsorption energy", "adsorbate": "thiophene", "adsorbate_name": "thiophene", "adsorbate_formula": "C4H4S", "surface": "bare CoSi₂(111), ending in a Si–Co–Si trilayer", "series": ["Adsorption of aromatic rings on bare CoSi₂(111), ending in a Si–Co–Si trilayer, changing the ring", "Adsorption of thiophene on bare silicides and aluminides, changing the compound"], "definition": "The energy of the slab with one adsorbate, less those of the relaxed clean slab and the free adsorbate, so that a negative one means binding. It has no zero-point, thermal or spin–orbit term.", "method": "Plane-wave PAW DFT, with a dipole correction and Gaussian smearing of 0.2 eV, extrapolated to none. r²SCAN+rVV10 relaxed the slabs at a cutoff of 570 eV with a shifted 3×3 mesh. rev-vdW-DF2 and vdW-DF2 each relaxed the lowest structure and its references again, with no search of its own (so a looser form may be lower in it) and with the slab scaled to its own lattice, at 510 eV (570 for vdW-DF2). The free adsorbate is in a box, at Γ with 0.01 eV of smearing, relaxed from a conformer that the learned potential OrbMol chose. The DFT code's cutoffs are the middle of a smooth edge, and its single points have its search for lower electronic states. The slab's runs have no spin.", "slab": "The slab was cut from the bulk crystal, with 3 Si–Co–Si trilayers. The lowest is held at the bulk's places. Its cell has 54 Si and 27 Co, and one adsorbate on one side, which is 0.91 per nm².", "search": "The learned potential PET-MAD with D3 and another learned potential proposed poses from 240 starts and 64 further moves. DFT took a few steps in 10 trials, and went on to relax 2. The search was for the whole molecule, and didn't look for its reactions, whose products may lie much lower. Starts were put in contact, so a barrier may lie between the gas and a structure here.", "known_errors": "This sort of face wasn't checked against measurements. On others r²SCAN+rVV10 mostly bound small adsorbates too strongly, with mean errors of 23% for atoms, radicals and CO on bare metals, 31% for other molecules there and 41% on bare conducting compounds. Against the RPA on its own structures, on Cu, Ru, Mo and TiN, r²SCAN+rVV10 bound molecules more strongly by 0.42 eV on average (44%, in 38 cases), and atoms and radicals by 0.45 eV (12%, in 17). rev-vdW-DF2 did so by 21% and 13%. In 70 random cases, two searches that were at least as thorough as this one differed by over 0.05 eV in five (by up to 1.2 eV, or about 50%), and in a sixth only one of them found a minimum with the molecule whole. So a lower structure is missed in a few per cent or more. In 25 cases, 1.3 to 2 times the area moved the energy by 0.02 eV on average (1%), and 0.19 at most. On ten metallic faces two more held layers moved CO's and O's energies by 0.06 eV on average (2%), and by 0.13 at most.", "adsorption_energy_eV": {"r²SCAN+rVV10": -1.46, "rev-vdW-DF2": -1.19, "vdW-DF2": -0.15}, "agreement": "The 3 functionals agree on the sign. They span 1.31 eV, or 90% of r²SCAN+rVV10's value.", "in_r²SCAN+rVV10": {"geometry": {"about": "A bond here is a distance within 0.4 Å of the sum of two covalent radii, or 0.3 Å with H.", "binding": "Its S is bonded to 1 Co of the surface; 2 of its C are each bonded to 1 Si of the surface.", "bonds_to_the_surface": {"adsorbate S (which had bonds to 2 C) to surface Co": {"ang": [2.23], "bond_index_ICOBI": [0.34]}, "adsorbate C (which had bonds to 1 C, 1 H and 1 S) to surface Si": {"ang": [1.97, 1.97], "bond_index_ICOBI": [0.74, 0.74]}}, "height_of_its_lowest_S_over_the_outermost_Si_ang": 1.73, "its_most_changed_bonds_free_and_adsorbed_ang": {"S–C": [[1.709, 1.845], [1.709, 1.843]], "C–C": [[1.368, 1.483], [1.368, 1.482], [1.417, 1.341]], "C–H": [[1.078, 1.092], [1.078, 1.092], [1.081, 1.084], [1.081, 1.084]]}, "largest_move_in_the_slab_but_for_H_ang": {"Si": 0.18}, "shortest_distance_to_its_periodic_images_ang": 7.01}, "parts_of_the_energy_eV": {"straining_the_slab": 0.3, "straining_the_adsorbate": 2.2, "joining_the_two_in_those_shapes": -3.96}, "rVV10's_term_within_the_whole_eV": -0.48, "bader_charges_e": {"net_on_the_adsorbate's_atoms": -1.08, "at_its_closest_bonds_before_and_after": {"adsorbate S (which had bonds to 2 C)": [0.26, 0.0], "surface Co": [-1.02, -0.8], "adsorbate C (which had bonds to 1 C, 1 H and 1 S)": [-0.24, -0.64], "surface Si": [0.41, 0.97]}}, "dipole_of_the_free_adsorbate_debye": 0.51, "work_function_clean_and_covered_eV": [5.33, 4.37], "d_band_centre_of_the_clean_site_from_the_fermi_level_eV": {"Co": -1.28}, "other_relaxed_structures": [{"binding": "Its S is bonded to 1 Si of the surface.", "closest_bonds": ["adsorbate S (which had bonds to 2 C) to surface Si, 2.54 Å"], "energy_from_the_same_zero_eV": -0.61}], "structure": {"about": "In Å, from the slab's nearest atom, with z along the outward normal.", "cell_ang": [[11.259, 0.0, 0.0], [-5.629, 9.75, 0.0], [0.0, 0.0, 29.0]], "adsorbate": ["C 1.69 -0.48 2.37", "C 2.37 -1.63 2.37", "C 1.67 -2.85 1.89", "S -0.08 -2.29 1.68", "C 0.29 -0.49 1.89", "H 2.13 0.47 2.67", "H 3.41 -1.71 2.67", "H 1.72 -3.70 2.58", "H -0.43 -0.03 2.57"], "nearest_atoms_of_the_slab": ["Si 0.00 0.00 0.00", "Si 1.95 -3.36 0.01", "Co -0.09 -2.30 -0.55", "Si -2.03 -3.42 -0.05", "Si 3.75 -0.08 -0.18", "Co 3.75 -2.25 -0.83", "Co 1.87 1.00 -0.83", "Si 1.79 -1.22 -1.36", "Co -1.90 0.99 -0.71", "Co 1.85 -5.51 -0.70", "Si -1.90 -1.18 -1.43", "Si -0.02 -4.43 -1.43", "Si 1.86 3.15 -0.07", "Si 5.61 -3.33 -0.07"]}}, "as_the_other_functionals_relaxed_it": {"rev-vdW-DF2": {"lattice_longer_by_percent": 0.8, "bond_from_its_S_to_Co_ang": 2.25}, "vdW-DF2": {"lattice_longer_by_percent": 3.1, "bond_from_its_S_to_Co_ang": 2.38}}, "orbital_levels_from_the_vacuum_eV": {"about": "An empty level within 1.2 eV of the vacuum is left out.", "r²SCAN+rVV10": {"free_adsorbate": {"highest_filled": -6.04}}}, "runs_below": "They are those on the slab with its adsorbate, and any that ran out of memory. The references' had like inputs, and are left out with their warnings. The first steps were stopped after six on purpose, which the DFT code can call a failure.", "run_times": ["relaxations with a learned potential, and not DFT (90 atoms): 31 s on one shared H100.", "search for poses with the learned potential PET-MAD-S 1.6.0 and D3 (90 atoms): 1,984 s on 16 vCPUs (AMD EPYC).", "r²SCAN+rVV10 first steps from several poses in the DFT code, 3 runs (90 atoms): 675 to 2,577 s each on 8 vCPUs (AMD EPYC, Intel Xeon).", "r²SCAN+rVV10 relaxation, 2 runs (90 atoms): 280 to 620 s each on 8 vCPUs (AMD EPYC, Intel Xeon).", "r²SCAN+rVV10 single point, 2 runs (90 atoms): 527 to 1,019 s each on 8 vCPUs (AMD EPYC, Intel Xeon).", "rev-vdW-DF2 relaxation (90 atoms): 457 s on 8 vCPUs (Intel Xeon).", "rev-vdW-DF2 single point (90 atoms): 112 s on 8 vCPUs (Intel Xeon).", "vdW-DF2 relaxation (90 atoms): 373 s on 8 vCPUs (AMD EPYC).", "vdW-DF2 single point (90 atoms): 81 s on 8 vCPUs (AMD EPYC)."]}